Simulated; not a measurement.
{"formula": "Mn2Pd8Ga", "space_group": "Immm", "property": "plasma frequency and Fermi velocity", "method": {"name": "r²SCAN", "program": "The DFT code and BoltzTraP2 26.3.1", "known_error": "In our tests on 28 metals, its plasma frequencies missed the measured ones by 13% in the median and were mostly too high, most of all in the magnets Fe and FeSn, at 1.7 and 2.6 times the measured."}, "notes": ["BoltzTraP2 interpolated the bands from 1513 irreducible k-points. The sums over the Fermi surface are at 300 K, without spin–orbit coupling. The plasma frequency is Drude's, unscreened. All electrons are taken to have one mean free path λ, which isn't calculated. Correlations that make electrons heavier are left out.", "These are the figures of the magnetic order that is given, and can change much with that order.", "The remaining notes are on the crystal's structure and ground state.", "r²SCAN can give a metal moments that are too large, or that the real one lacks, and can choose the wrong order."], "structure": {"cell": {"a": 4.251, "b": 6.951, "c": 11.307}, "sites": [["Mn", "4i", 0, 0, 0.2009], ["Pd", "4g", 0, 0.1894, 0], ["Pd", "4j", 0.5, 0, 0.3573], ["Pd", "8l", 0, 0.2834, 0.3494], ["Ga", "2c", 0.5, 0.5, 0]], "relaxed_in": "r²SCAN", "starting_structure": "a calculated one from the Alexandria database"}, "values": {"plasma_frequency_eV": 3.85, "rms_fermi_velocity_1e5_m_per_s": 4.46, "resistivity_times_mean_free_path_1e-16_ohm_m2": 16.0, "lowest_plasma_frequency_eV": 3.56, "highest_plasma_frequency_eV": 4.1, "resistivity_times_mean_free_path_along_best_axis_1e-16_ohm_m2": 15.0, "resistivity_times_mean_free_path_along_worst_axis_1e-16_ohm_m2": 17.8}, "ground_state": {"method": "r²SCAN", "program": "dft", "energy_above_hull_meV_per_atom": 99, "magnetic_order": "antiferromagnetic"}, "notes_on_the_results": {"notes": ["The plasma frequency is 4.10 eV along a, 3.87 along b and 3.56 along c, with a root mean square of 3.85. On their own k-mesh, these sums have 0.43 states per eV and atom at the Fermi level.", "The resistivity times λ is 15.0 × 10⁻¹⁶ Ω m² along a, 15.3 along b and 17.8 along c, with a harmonic mean of 16.0."]}, "run_times": {"this_property": ["r²SCAN single point with band energies, 11 runs (11 atoms, 540 k-points, spin-polarised): from 49 s (bands at 378 k-points) to 2.4 min (bands at 320 k-points) on 16 vCPUs, summing to 17 min.", "BoltzTraP2, band interpolation and Boltzmann transport, 4 runs (11 atoms, 14 bands): from 8 s (93 irreducible k-points) to 28 s (1,513 irreducible k-points) on 4 vCPUs (AMD EPYC), summing to 57 s.", "Together these used 4.6 vCPU-hours."]}}